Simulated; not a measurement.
{"material": "amorphous SiO₂/largely crystalline HfO₂ with an oxide layer of 75% Ag and 25% Sr", "family": "dipole layers between amorphous silica and largely crystalline hafnia", "design": {"dopant": "Ag", "codopant": "Sr", "share": 25}, "added_cations_1e14_per_cm2": {"Ag": 5.44, "Sr": 1.81}, "method": "Learned potentials made this structure. NEP89 quenched the two films, and PET-MAD relaxed them, and then, with every mass set to 25 u, melted the middle of the stack at 5000 K, held it at 3200 K for 4.5 ps, cooled it to 1400 K in 9 ps and then to 100 K, and relaxed it. r²SCAN at 500 eV (PAW, Γ point, dipole correction) then relaxed it for up to 12 steps, towards 0.12 eV/Å. Atoms tagged 0 stayed where the potentials put them, and those tagged 2 moved as one body. The undoped stacks' and crystalline oxides' values were calculated beforehand in the DFT code, with the same PAW files. A threshold shift is the vacuum step of a blank, which is the same stack with a layer of HfO₂, less this stack's.", "check_against_measurements": "This method missed its check: for six elements, differences between mean shifts were 0.32 V off, where 0.25 was allowed and predicting no change gives 0.44. That supports a large change's direction, and not its size. The other quantities are unchecked. No measured shift was compared for Ag. Measured with Sr alone, in other stacks: the most negative of five caps of unknown dose (Kirsch et al., Applied Physics Letters, 2008), whose shifts were 0.25 to 0.6 V in size (Sivasubramani et al., VLSI Symposium 2007).", "limits": "There is no silicon channel, gate metal or fixed charge, and the layer was put at the interface by hand. The potentials have no explicit long-range electrostatics. PET-MAD's energies favour large dipoles more than r²SCAN's do, so it probably exaggerates differences between layers. The slab's free faces can set its gap. The melt's height is fixed by an assumed volume for each oxide, which the added thickness mostly repeats.", "note": "This is one small glass. Its step scatters from glass to glass by 0.6 to 1.2 V, depending on the layer, so only the mean of many is a prediction. A state's shares are as the DFT code divides it among the atoms, and another division would give other shares.", "zero_of_the_shifts": "The blank only adds HfO₂ to HfO₂, which should shift nothing, yet its vacuum step lies 0.26 ± 0.05 V from that of the stack with no layer, for an unknown cause. So the zero of these shifts is unsure by about that much, and those from the blank were mostly more negative than the measured ones.", "threshold_shift_of_all_cells_V": {"mean": -1.051, "standard_error": 0.075, "cells": 123, "mean_from_the_stack_with_no_layer": -0.787}, "r2SCAN": {"vacuum_step_hafnia_less_silica_eV": -0.158, "slab_gap_eV": 1.776, "highest_filled_state_shares": {"O": 0.47, "Si": 0.0, "Hf": 0.02, "Ag": 0.5, "Sr": 0.01}, "lowest_empty_state_shares": {"O": 0.39, "Si": 0.04, "Hf": 0.01, "Ag": 0.54, "Sr": 0.02}, "threshold_shift_V": -0.793, "largest_force_left_eV_per_angstrom": 0.49, "dopants": {"Ag": {"effective_coordination_number": 3.58, "oxygen_bond_angstrom": 2.312, "share_of_its_oxygens_on_Si": 0.53, "share_of_its_oxygens_on_Hf": 0.47}, "Sr": {"effective_coordination_number": 4.54, "oxygen_bond_angstrom": 2.555, "share_of_its_oxygens_on_Si": 0.5, "share_of_its_oxygens_on_Hf": 0.5}}, "Si_O_Si_bridges": 44, "oxygens_on_one_Si": 8, "O_O_bonds": 0}, "structure_from_the_learned_potentials": {"cell_angstrom": [10.5, 10.5, 29.0], "elements": "O O O O Si O O Si O O O Si O O Si O O Si O O O O O O O O O O Si O Si O Si O O Si O Si O O O O Si O Si O O Si O O Si Si Si O O Si O O O O O Si Si O Si Si O Si Si Si O O O O O O O O O O Hf Hf Hf Hf Hf O Hf O O Hf Hf O O O O O O O O Hf O O O Hf Hf O Hf O O Hf Hf O Hf O O Hf O O O O O O Hf O O Hf Hf Hf O O Hf Hf Hf O Hf O O O O O O O O O Ag Ag O O Ag O Ag Sr Ag Sr O O Ag", "tags": "0100001010110000100011001011011001110111011010101010100011111110001101102121212122212111221212222211221212211112222121111221121121112222111112211111111111111", "positions_angstrom": [[1.927, 1.31, 7.842], [8.397, 8.475, 12.57], [3.949, 4.829, 6.071], [0.362, 1.265, 5.721], [1.901, 1.433, 6.209], [4.692, 8.739, 5.587], [9.345, 6.033, 12.106], [2.369, 4.428, 6.201], [1.319, 1.538, 12.13], [0.579, 6.617, 7.645], [1.316, 6.734, 11.511], [6.406, 3.537, 14.33], [9.398, 4.539, 7.422], [5.057, 4.369, 8.272], [8.849, 8.543, 6.267], [2.846, 0.21, 5.695], [2.519, 7.522, 14.027], [0.757, 1.27, 8.959], [10.086, 7.746, 5.546], [2.122, 8.178, 6.066], [9.555, 0.202, 11.762], [6.437, 3.898, 15.953], [7.41, 8.107, 5.634], [7.438, 3.297, 8.647], [5.005, 1.983, 9.396], [5.612, 6.641, 6.881], [4.696, 7.676, 9.468], [3.216, 8.244, 11.639], [5.364, 5.053, 6.841], [0.813, 4.182, 11.956], [4.557, 2.477, 10.934], [6.166, 9.104, 7.705], [8.04, 3.655, 7.17], [3.084, 3.203, 10.961], [0.034, 5.267, 9.749], [8.059, 7.996, 9.204], [9.86, 1.13, 8.154], [0.651, 0.139, 11.596], [4.666, 1.422, 12.105], [0.757, 2.625, 9.839], [2.357, 2.89, 5.648], [8.062, 9.305, 10.117], [9.095, 7.204, 13.305], [6.804, 4.389, 6.36], [1.493, 2.897, 11.267], [1.598, 4.3, 7.657], [5.738, 7.649, 11.994], [5.981, 8.136, 6.397], [7.016, 0.227, 12.213], [1.528, 5.65, 5.446], [5.755, 0.682, 13.149], [9.491, 1.085, 6.567], [5.926, 3.342, 9.198], [8.904, 10.156, 6.115], [3.611, 9.394, 7.893], [0.962, 7.053, 6.128], [6.164, 1.94, 14.098], [1.327, 9.495, 12.489], [7.567, 6.604, 9.593], [0.981, 0.038, 9.996], [5.695, 3.722, 10.794], [8.212, 9.792, 11.705], [4.69, 8.311, 11.03], [8.875, 8.168, 7.841], [4.966, 9.235, 8.784], [0.256, 5.11, 8.16], [7.926, 3.941, 13.958], [0.197, 5.575, 11.345], [3.306, 9.262, 6.293], [1.845, 7.889, 12.591], [5.066, 9.829, 10.282], [8.444, 2.309, 6.347], [2.67, 6.626, 23.492], [2.644, 0.577, 19.834], [2.665, 1.376, 23.495], [4.238, 0.166, 17.791], [6.167, 9.066, 23.55], [9.697, 0.214, 19.896], [4.414, 1.416, 21.54], [5.033, 9.992, 13.909], [9.668, 5.254, 22.02], [4.418, 2.669, 23.124], [0.919, 7.918, 23.122], [10.19, 4.288, 18.228], [7.916, 7.918, 23.122], [0.792, 6.107, 17.586], [1.173, 6.845, 19.42], [9.779, 5.633, 19.822], [7.917, 1.418, 21.54], [0.918, 2.668, 23.123], [0.762, 1.578, 19.432], [2.668, 9.066, 23.554], [0.779, 8.715, 18.928], [0.919, 4.14, 21.734], [0.914, 1.417, 21.538], [2.668, 3.817, 23.552], [9.666, 6.622, 23.492], [7.915, 6.668, 21.537], [7.859, 5.406, 17.67], [0.895, 7.31, 15.662], [6.166, 6.625, 23.492], [9.668, 3.814, 23.545], [3.075, 7.998, 19.124], [2.67, 0.004, 22.025], [9.711, 9.561, 17.865], [6.167, 1.376, 23.495], [6.167, 5.255, 22.021], [9.48, 3.558, 16.572], [2.675, 5.574, 19.939], [7.769, 6.623, 19.355], [4.609, 1.421, 19.314], [7.917, 9.391, 21.734], [6.168, 0.005, 22.024], [9.668, 9.062, 23.546], [6.168, 3.816, 23.549], [7.934, 1.326, 19.388], [4.415, 6.666, 21.535], [8.005, 6.716, 14.4], [6.102, 7.741, 19.157], [6.487, 2.588, 18.948], [6.11, 5.24, 19.835], [4.417, 4.139, 21.735], [4.417, 7.917, 23.122], [5.345, 4.568, 13.639], [10.329, 5.616, 15.148], [7.918, 2.669, 23.123], [2.5, 9.628, 18.113], [8.476, 4.972, 15.598], [4.418, 9.389, 21.736], [4.676, 5.781, 17.559], [4.466, 6.596, 19.347], [5.865, 4.227, 17.895], [9.669, 0.004, 22.022], [0.921, 9.391, 21.736], [2.668, 5.254, 22.022], [7.917, 4.141, 21.733], [6.193, 0.262, 19.957], [2.173, 2.16, 14.861], [1.326, 3.271, 18.586], [0.119, 7.672, 13.662], [4.197, 3.119, 18.351], [9.668, 1.372, 23.495], [0.916, 6.665, 21.538], [0.886, 0.462, 17.748], [3.568, 3.556, 14.176], [6.258, 9.464, 17.791], [9.448, 2.737, 19.351], [8.139, 0.309, 17.692], [3.522, 5.726, 9.857], [2.298, 8.732, 16.355], [6.877, 5.634, 11.675], [5.215, 7.251, 14.242], [0.887, 3.791, 14.964], [2.734, 10.41, 14.578], [8.745, 8.145, 18.788], [10.022, 8.548, 16.19], [2.809, 2.803, 16.789]]}, "structure_after_r2SCAN": {"cell_angstrom": [10.5, 10.5, 29.0], "elements": "O O O O Si O O Si O O O Si O O Si O O Si O O O O O O O O O O Si O Si O Si O O Si O Si O O O O Si O Si O O Si O O Si Si Si O O Si O O O O O Si Si O Si Si O Si Si Si O O O O O O O O O O Hf Hf Hf Hf Hf O Hf O O Hf Hf O O O O O O O O Hf O O O Hf Hf O Hf O O Hf Hf O Hf O O Hf O O O O O O Hf O O Hf Hf Hf O O Hf Hf Hf O Hf O O O O O O O O O Ag Ag O O Ag O Ag Sr Ag Sr O O Ag", "tags": "0100001010110000100011001011011001110111011010101010100011111110001101102121212122212111221212222211221212211112222121111221121121112222111112211111111111111", "positions_angstrom": [[1.927, 1.31, 7.842], [8.537, 8.385, 12.835], [3.949, 4.829, 6.071], [0.362, 1.265, 5.721], [1.901, 1.433, 6.209], [4.692, 8.739, 5.587], [9.599, 6.12, 12.065], [2.369, 4.428, 6.201], [1.289, 1.527, 12.203], [0.579, 6.617, 7.645], [1.599, 6.626, 11.464], [7.47, 3.547, 14.186], [9.398, 4.539, 7.422], [5.057, 4.369, 8.272], [8.849, 8.543, 6.267], [2.846, 0.21, 5.695], [2.988, 7.498, 13.846], [0.757, 1.27, 8.959], [10.086, 7.746, 5.546], [2.122, 8.178, 6.066], [9.737, -0.06, 11.829], [7.561, 3.872, 15.812], [7.41, 8.107, 5.634], [7.438, 3.297, 8.647], [5.118, 1.964, 9.402], [5.612, 6.641, 6.881], [4.991, 7.73, 9.493], [3.384, 8.118, 11.488], [5.364, 5.053, 6.841], [0.968, 4.165, 11.941], [4.664, 2.412, 10.936], [6.166, 9.104, 7.705], [8.04, 3.655, 7.17], [3.145, 2.971, 10.994], [0.08, 5.246, 9.747], [8.142, 7.84, 9.221], [9.86, 1.13, 8.154], [0.812, 0.079, 11.601], [4.996, 1.506, 12.187], [0.774, 2.601, 9.867], [2.357, 2.89, 5.648], [8.204, 9.048, 10.251], [9.558, 7.211, 13.33], [6.804, 4.389, 6.36], [1.55, 2.83, 11.28], [1.598, 4.3, 7.657], [5.911, 7.942, 12.076], [5.981, 8.136, 6.397], [7.188, 0.092, 12.194], [1.528, 5.65, 5.446], [6.109, 0.812, 13.199], [9.491, 1.085, 6.567], [5.928, 3.388, 9.191], [8.904, 10.156, 6.115], [3.611, 9.394, 7.893], [0.962, 7.053, 6.128], [6.902, 2.043, 13.932], [1.74, 9.558, 12.406], [7.71, 6.408, 9.541], [1.048, 0.044, 9.983], [5.656, 3.778, 10.782], [8.362, 9.601, 11.81], [4.862, 8.412, 11.007], [8.875, 8.168, 7.841], [4.966, 9.235, 8.784], [0.256, 5.11, 8.16], [9.04, 3.754, 13.857], [0.406, 5.557, 11.304], [3.306, 9.262, 6.293], [2.04, 7.875, 12.526], [5.015, 9.946, 10.244], [8.444, 2.309, 6.347], [4.123, 6.702, 23.249], [4.061, 0.618, 19.586], [4.119, 1.453, 23.252], [5.681, 0.114, 17.603], [7.621, 9.142, 23.307], [11.132, 0.262, 19.612], [5.868, 1.492, 21.297], [5.324, 10.291, 14.133], [11.122, 5.331, 21.777], [5.871, 2.746, 22.882], [2.372, 7.994, 22.879], [11.554, 4.317, 17.975], [9.37, 7.995, 22.879], [2.191, 6.131, 17.38], [2.625, 6.884, 19.212], [11.208, 5.731, 19.579], [9.37, 1.495, 21.297], [2.371, 2.744, 22.88], [2.217, 1.636, 19.176], [4.122, 9.143, 23.311], [2.15, 8.722, 18.628], [2.373, 4.216, 21.491], [2.367, 1.494, 21.295], [4.122, 3.894, 23.309], [11.12, 6.699, 23.249], [9.368, 6.745, 21.294], [9.192, 5.258, 17.539], [1.993, 7.348, 15.636], [7.619, 6.702, 23.249], [11.121, 3.89, 23.302], [4.459, 8.128, 19.036], [4.124, 0.081, 21.782], [11.072, 9.659, 17.667], [7.621, 1.453, 23.252], [7.621, 5.331, 21.778], [10.836, 3.506, 16.359], [4.146, 5.652, 19.692], [9.211, 6.641, 19.084], [6.032, 1.422, 19.085], [9.371, 9.468, 21.491], [7.621, 0.082, 21.782], [11.122, 9.139, 23.303], [7.622, 3.893, 23.306], [9.337, 1.455, 19.162], [5.869, 6.743, 21.292], [8.876, 6.601, 14.636], [7.609, 7.859, 19.042], [7.84, 2.669, 18.78], [7.508, 5.34, 19.617], [5.871, 4.216, 21.492], [5.871, 7.993, 22.879], [6.526, 4.681, 13.511], [11.37, 5.766, 15.09], [9.372, 2.746, 22.88], [3.926, 9.632, 17.85], [9.592, 4.834, 15.484], [5.871, 9.466, 21.493], [6.041, 5.931, 17.396], [5.926, 6.793, 19.169], [7.104, 4.282, 17.75], [11.123, 0.081, 21.78], [2.375, 9.467, 21.493], [4.122, 5.331, 21.779], [9.371, 4.218, 21.49], [7.649, 0.312, 19.713], [3.277, 2.435, 14.525], [2.706, 3.319, 18.302], [0.568, 7.752, 13.451], [5.516, 3.072, 18.067], [11.122, 1.449, 23.252], [2.37, 6.742, 21.295], [2.364, 0.508, 17.45], [4.609, 3.94, 13.831], [7.676, 9.475, 17.482], [10.887, 2.81, 19.175], [9.537, 0.429, 17.475], [4.106, 5.666, 11.669], [3.785, 8.526, 16.181], [7.034, 5.83, 11.623], [5.624, 7.866, 14.505], [2.083, 4.088, 14.722], [2.849, 10.662, 14.617], [10.126, 8.013, 18.094], [11.607, 9.089, 15.804], [4.204, 2.879, 16.406]]}, "run_times": ["melt and quench of 2 cells with the learned potential PET-MAD, 64 runs (157 atoms): 2,708 to 5,599 s each on 4 vCPUs (AMD EPYC, Intel Xeon).", "r²SCAN relaxation, 125 runs (157 atoms): 108 to 845 s each on 16 vCPUs (AMD EPYC, Intel Xeon).", "HSE06 single point, 4 runs (157 atoms): 424 to 968 s each on 16 vCPUs (AMD EPYC, Intel Xeon)."]}